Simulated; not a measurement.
{"conductor": "Ta (bcc)", "boundary": "Σ17 (223)[1-10] symmetric tilt boundary", "disorientation_deg": 61.9, "series": ["The resistance of grain boundaries in Ta (bcc): symmetric tilt about [1-10]", "The resistance of the Σ17 (223)[1-10] symmetric tilt boundary in cubic conductors"], "method": "Landauer transmission at zero bias between two semi-infinite perfect crystals, from plane-wave PAW DFT in our DFT code, in r²SCAN, PBEsol, LAK (the meta-GGA of Lebeda, Aschebrock and Kümmel) and PBEsol+SOC (with spin–orbit coupling), all on one structure. The junction's potential comes from a slab of 134 atoms, with about 15 Å or more of each crystal, k-points that span 38 Å or more, a Gaussian smearing of 0.1 eV and no search for lower electronic states. Each crystal's potential comes from a bulk run of its own. The plane waves fade out smoothly around 330 eV in r²SCAN, 300 eV in PBEsol, 570 eV in LAK and 300 eV in PBEsol+SOC. The conductance per area, G, is averaged over the electrons' energies at 300 K, with the atoms at rest, and is summed over 185 inequivalent k-points in r²SCAN, which the program refined. With G₁ and G₂ the perfect crystals' ballistic conductances, the specific resistance is 1/G − (1/G₁ + 1/G₂)/2, a formula that takes the arriving electrons' directions to be randomised. 1 fΩ m² is 10⁻¹⁵ Ω m². In r²SCAN, PBEsol, LAK and PBEsol+SOC we left out the program's second self-consistent run, at 300 K and on refined k-points.", "structure_found_by": "The clean boundary is flat, ordered and at 0 K. 4,272 trials on interatomic potentials, ranked by the learned potential PET-MAD, proposed its forms. r²SCAN relaxed the best in a periodic bicrystal, whose boundaries are about 12 Å apart, and this is the lowest that ended soundly, or the simplest that ties with it. It was then set between two perfect crystals at r²SCAN's lattice, which were held at the offset of that bicrystal's grains, and r²SCAN relaxed the 24 Å between them again, in a slab with about 7 Å or more of each.", "tests": "On 15 ordered grain boundaries in 11 conductors, 25 Å of each crystal in the slab changed the resistance by at most 0.5%. Relaxing a region about 10 Å thicker around each of those boundaries changed its resistance by at most 2%. As a second code, SIESTA with TBtrans repeated 200 of our smaller ordered boundaries in PBEsol, on the same structures and by the same formula. Of those, 95 had a guest, and 183 were drawn at random. It gave no result on 2 more. Our DFT code's whole resistance differed from SIESTA's by a median 1.3%, and by at most 20%.", "lab_check": "This method missed its lab check. As a share of what measured polycrystals show for each boundary crossed, which is itself uncertain by up to twofold, the median resistance of clean coincidence boundaries was about 90% in Al, 20% in Cu and 20% in Ni. Against less certain measurements it was about 50% in Au and 80% in Mo. Aluminium's coherent twin resisted 9 times as much as in its one measurement, in each of two programs. Earlier studies by this method missed too, as real boundaries in bulk metals resisted more than the calculated ones.", "doubts": ["Some of these results are doubtful; see the notes after them."], "results": {"r²SCAN": {"specific_resistance_fOhm_m2": 0.601, "conductance_per_fOhm_m2": 0.8461, "perfect_crystal's_ballistic_conductance_per_fOhm_m2": 1.72, "percent_of_channels_reflected": 50.8, "program's_estimate_of_the_k_sum's_error_in_the_conductance_percent": 0.8}, "PBEsol": {"specific_resistance_fOhm_m2": 0.572, "conductance_per_fOhm_m2": 0.8793, "perfect_crystal's_ballistic_conductance_per_fOhm_m2": 1.77, "percent_of_channels_reflected": 50.3, "program's_estimate_of_the_k_sum's_error_in_the_conductance_percent": 0.7}, "LAK": {"specific_resistance_fOhm_m2": 0.644, "conductance_per_fOhm_m2": 0.7972, "perfect_crystal's_ballistic_conductance_per_fOhm_m2": 1.64, "percent_of_channels_reflected": 51.3, "program's_estimate_of_the_k_sum's_error_in_the_conductance_percent": 0.7}, "PBEsol+SOC": {"specific_resistance_fOhm_m2": 0.586, "conductance_per_fOhm_m2": 0.8657, "perfect_crystal's_ballistic_conductance_per_fOhm_m2": 1.76, "percent_of_channels_reflected": 50.7, "program's_estimate_of_the_k_sum's_error_in_the_conductance_percent": 0.8}}, "range_across_methods_as_percent_of_their_mean": 12.0, "resistivity_that_one_such_boundary_across_a_line_every_10_nm_would_add_uOhm_cm": {"r²SCAN": 6.01, "PBEsol": 5.72, "LAK": 6.44, "PBEsol+SOC": 5.86}, "copper_calculated_likewise": {"boundary": "Σ5 (210)[001] symmetric tilt boundary", "specific_resistance_fOhm_m2": {"r²SCAN": 0.142, "PBEsol": 0.14, "LAK": 0.146}, "this_boundary's_over_that": {"r²SCAN": 4.2, "PBEsol": 4.1, "LAK": 4.4}}, "the_boundary": {"about": "In r²SCAN, for the clean boundary in the periodic bicrystal. A bond joins atoms within 3.99 Å. An atom is disturbed if its neighbours lie, as a root mean square, over a tenth of the shortest bond from their places in either grain. The grains are distorted even in their middles, so the bicrystal's two boundaries interact. ", "lattice_constants_A": [3.305, 3.305, 3.305], "energy_J_m2": 1.184, "excess_volume_A3_per_A2": 0.08, "repeat's_area_A2": 45.0, "the_boundary's_plane_is": "no mirror or glide plane", "disturbed_atoms_per_nm2": 26.6, "net_bonds_missing_per_nm2": 4.4, "shortest_distances_A": {"bicrystal": {"Ta–Ta": 2.56}, "bulk": {"Ta–Ta": 2.86}}}, "its_electrons": {"method": "r²SCAN", "percent_reflected_at_0.15_eV_below_the_Fermi_level_at_it_and_0.15_eV_above": [52, 51, 51], "least_and_most_Bader_charge_e": {"between_the_crystals": {"Ta": [-0.27, 0.16]}, "in_the_lower_crystal": {"Ta": 0.0}}}, "structure": {"repeat_in_the_plane_A": [[4.6737, 0.0, 0.0], [2.3369, 9.6351, 0.0]], "lower_crystal": {"fills_the_heights_below_A": 0.01, "vectors_A": [[-4.6737, 0.0, 0.0], [2.3369, -9.6351, 0.0], [0.0, 2.8339, 0.4008]], "atoms_A": [["Ta", 4.674, 1.113, 6.222]]}, "atoms_between_A": [["Ta", 2.337, 6.779, 0.197], ["Ta", 2.337, 9.608, 0.615], ["Ta", 4.674, 2.803, 1.021], ["Ta", 4.674, 5.649, 1.395], ["Ta", 4.674, 8.489, 1.812], ["Ta", 2.337, 1.674, 2.244], ["Ta", 2.337, 4.509, 2.617], ["Ta", 2.337, 7.361, 3.006], ["Ta", 4.674, 0.547, 3.451], ["Ta", 4.674, 3.366, 3.834], ["Ta", 4.674, 6.215, 4.17], ["Ta", 4.674, 9.068, 4.631], ["Ta", 2.337, 2.235, 5.066], ["Ta", 2.337, 5.073, 5.369], ["Ta", 2.337, 7.954, 5.813], ["Ta", 4.674, 1.104, 6.305], ["Ta", 4.674, 3.919, 6.619], ["Ta", 4.674, 6.788, 6.876], ["Ta", 4.674, 9.644, 7.533], ["Ta", 2.337, 2.77, 7.903], ["Ta", 2.337, 5.622, 8.112], ["Ta", 2.337, 8.59, 8.753], ["Ta", 4.674, 1.714, 9.184], ["Ta", 4.674, 4.449, 9.385], ["Ta", 4.674, 7.257, 9.441], ["Ta", 2.337, 0.65, 10.426], ["Ta", 2.337, 3.42, 10.675], ["Ta", 2.337, 6.285, 10.779], ["Ta", 4.674, 7.971, 11.891], ["Ta", 4.674, 2.483, 12.043], ["Ta", 4.674, 5.19, 12.091], ["Ta", 2.337, 9.455, 12.398], ["Ta", 2.337, 6.761, 13.421], ["Ta", 2.337, 3.919, 13.478], ["Ta", 2.337, 1.118, 13.552], ["Ta", 4.674, 7.979, 14.502], ["Ta", 4.674, 5.086, 14.837], ["Ta", 4.674, 2.258, 14.941], ["Ta", 2.337, 9.126, 15.498], ["Ta", 2.337, 6.238, 16.068], ["Ta", 2.337, 3.383, 16.252], ["Ta", 2.337, 0.606, 16.635], ["Ta", 4.674, 7.404, 17.214], ["Ta", 4.674, 4.528, 17.531], ["Ta", 4.674, 1.708, 17.824], ["Ta", 2.337, 8.554, 18.35], ["Ta", 2.337, 5.697, 18.768], ["Ta", 2.337, 2.838, 19.064], ["Ta", 2.337, 0.036, 19.521], ["Ta", 4.674, 6.838, 19.972], ["Ta", 4.674, 3.982, 20.31], ["Ta", 4.674, 1.161, 20.694], ["Ta", 2.337, 7.971, 21.146], ["Ta", 2.337, 5.118, 21.525], ["Ta", 2.337, 2.292, 21.897], ["Ta", 4.674, 9.105, 22.337], ["Ta", 4.674, 6.257, 22.747], ["Ta", 4.674, 3.415, 23.119], ["Ta", 4.674, 0.583, 23.533], ["Ta", 2.337, 7.387, 23.956]], "upper_crystal": {"fills_the_heights_above_A": 24.135, "vectors_A": [[4.6737, 0.0, 0.0], [-2.3369, 9.6351, 0.0], [0.0, -2.8339, 0.4008]], "atoms_A": [["Ta", 2.337, 8.522, 18.324]]}}, "notes_on_the_results": {"doubts": ["The bicrystal in which it was searched was distorted even in its grains' middles, so thicker grains may have another form.", "In the transmission's longer slab r²SCAN leaves a force of 0.12 eV/Å on a relaxed atom."]}, "run_times": ["r²SCAN relaxation between two leads, in our DFT code (94 atoms): 21 s on one H100.", "r²SCAN transmission in our DFT code (134 atoms): 106 s on one H100.", "PBEsol transmission in our DFT code (134 atoms): 136 s on one H100.", "LAK transmission in our DFT code (134 atoms): 101 s on one H100.", "PBEsol+SOC transmission in our DFT code (134 atoms): 812 s on one H100."]}